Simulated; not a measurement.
{"formula": "Ni2Co3O8", "space_group": "P-1", "property": "altermagnetism and spin splitting", "method": {"name": "r²SCAN+U (U = 2.4 eV on Ni and 2.3 eV on Co)", "program": "dft", "known_error": "Its classing of a given order agreed with a second analysis for all 137 antiferromagnets in our tests, so it is as sure as the calculated order and structure."}, "notes": ["These values belong to the calculated collinear order, which may well not be the real one, and another order would have others.", "The remaining notes are on the crystal's structure and ground state.", "The crystal's structure is within 0.1 Å of space group C2/m.", "r²SCAN+U can choose the wrong magnetic order, or give one to a crystal that really has none.", "With a U, an order of the d orbitals can distort a crystal far more than it really does."], "caution": "The crystal's structure or ground state is in some doubt; see the notes after the results.", "values": {"is_altermagnet": false, "largest_spin_moment_within_a_sphere_μB": 1.5}, "structure": {"cell": {"a": 4.807, "b": 5.372, "c": 5.382, "alpha": 62.53, "beta": 83.25, "gamma": 83.83}, "sites": [["Ni", "2i", 0.056, 0.2866, 0.2836], ["Co", "1a", 0, 0, 0], ["Co", "2i", 0.4982, 0.7467, 0.2505], ["O", "2i", 0.1521, 0.3514, 0.8912], ["O", "2i", 0.1519, 0.8923, 0.3499], ["O", "2i", 0.3586, 0.8986, 0.8932], ["O", "2i", 0.3665, 0.4053, 0.3929]], "relaxed_in": "r²SCAN+U (U = 2.4 eV on Ni and 2.3 eV on Co)", "starting_structure": "a calculated one from the Alexandria database"}, "ground_state": {"method": "r²SCAN+U", "program": "dft", "energy_above_hull_meV_per_atom": 99, "magnetic_order": "antiferromagnetic", "kind_of_order_is_decided_in_this_method": false}, "notes_on_the_results": {"notes": ["In the calculated order, spins are parallel out to 3.36 Å, and opposed in 2/3 of the Co2–Ni pairs at 3.41 Å and in all at 3.44 Å. An element's sites are numbered as they come in the structure. The real crystal's pattern can be another.", "It isn't an altermagnet, since a translation takes one spin's atoms to the other's, which makes the two spins' bands the same at every k-point. None of the orders that were searched is one.", "The remaining notes are on the crystal's structure and ground state.", "The crystal's relaxation began in space group C2/m with 13 atoms in the primitive cell, and didn't keep that symmetry.", "The magnetic order is undecided, since the lowest states are too close to rank with confidence.", "The crystal comes out as a metal with its U, which suits insulators: a U favours moments, and an order of charges or orbitals that would open a gap can be missed."]}}